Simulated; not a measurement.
{"formula": "Mn2CoAl", "space_group": "F-43m", "property": "dilute substitutional solute", "of": {"solute": "As"}, "method": {"name": "r²SCAN supercell, relaxed in a fixed cell and corrected for its strain", "program": "dft", "known_error": "In pure non-magnetic metals, plain r²SCAN missed 22 measured heats of solution by 0.13 eV on average and up to 0.5, 32 changes of volume by 0.6 Å³ and up to 3.8, with transition metals' the worst, and 18 bindings with a vacancy by 0.07 eV and up to 0.2, and all three heats at saturation were 0.3 to 0.7 eV too high; no compound was checked; no magnet was checked in this functional."}, "notes": ["One atom of As took the place of one of Al or Co or Mn in a ferrimagnetic supercell of 64 atoms that repeats every 10.1 Å, and the atoms were relaxed in the fixed cell. Each of four unlike sites was calculated.", "An element's sites are numbered in the order in which the structure lists them.", "The remaining notes are on the crystal's structure and ground state.", "A real form can lie above another if it is made at high pressure or temperature. DFT can also misrank two forms, as r²SCAN puts rutile above anatase, and hcp Co above bcc.", "r²SCAN puts the magnetic metals Cr, Fe and Co too low in energy beside many of their compounds, so one that has been made can seem unstable, most of all where that element is among its competing phases.", "r²SCAN can give a metal moments that are too large, or that the real one lacks, and can choose the wrong order.", "r²SCAN's large moments on Mn made several metals' volumes over 5% too large in our tests."], "caution": "The crystal's structure or ground state is in some doubt; see the notes after the results.", "values": {"replaces": "Al", "heat_of_solution_from_its_element_eV": 0.26, "chemical_potential_of_the_replaced_atom_for_that_heat_from_its_element_eV": -0.56, "heat_of_solution_at_saturation_eV": 1.21, "change_of_volume_Å3_per_solute_atom": 0.4, "solute_moment_μB": 0.1}, "structure": {"cell": {"a": 5.838}, "sites": [["Mn", "4a", 0, 0, 0], ["Mn", "4c", 0.25, 0.25, 0.25], ["Co", "4b", 0.5, 0.5, 0.5], ["Al", "4d", 0.75, 0.75, 0.75]], "relaxed_in": "r²SCAN", "starting_structure": "a calculated one from the Materials Project"}, "ground_state": {"method": "r²SCAN", "program": "dft", "energy_above_hull_meV_per_atom": 29, "magnetic_order": "ferrimagnetic"}, "notes_on_the_results": {"notes": ["Its heat of solution on Al is 0.26 eV, counted from black As (space group Cmce, not its usual form). By these energies the host lies above a mixture of other phases, and so can't grow in equilibrium. The conditions that those would set stand in for its growth, with a chemical potential, counted from the element at 0 K, of −0.56 eV for Al. The heat would be 1.07 eV on Co, 1.40 eV on Mn2 and 1.56 eV on Mn1. At saturation the heat on Al is 1.21 eV, with chemical potentials, counted from the elements at 0 K, of −0.95 eV for As and −0.56 eV for Al, in equilibrium with solid CoAl from the Materials Project, solid MnAl from the Materials Project, solid Mn₂Co from our own calculations and solid Mn₃As₂ from our own calculations. That heat depends on how stable solid Mn₂Co and solid Mn₃As₂ really are, for which only a predicted structure was used. The higher the heat at saturation, the less dissolves. The host lies 23 meV per atom above its competing phases of other formulas, and is taken as level with them for the chemical potentials, which is a convention: setting them by the host and some of those phases could move a heat by many times that much.", "With the As on Al, relaxing moves the nearest atoms: 10 Mn by under 0.01 Å on average; 4 Co by under 0.01 Å. The As stays on the site, and as nearest neighbours has 10 Mn at 2.47 to 2.96 Å and 4 Co at 2.52 Å. By the cell's stress and the host's bulk modulus, each atom of As would swell the crystal by 0.4 Å³, or 3% of a mean atom's volume. The As has a moment of 0.10 μB, along the host's. It changes the crystal's net moment by +1.55 μB.", "On Co the As would change the volume by +14.5 Å³, has a moment of 0.11 μB against the host's, and has 10 Mn at 2.51 to 2.94 Å and 4 Al at 2.69 Å. On Mn2 it would change the volume by +2.5 Å³, has next to no moment, and has 4 Co at 2.46 Å, 4 Mn at 2.50 Å and 6 Al at 3.01 Å. On Mn1 it would change the volume by +5.3 Å³, has next to no moment, and has 4 Mn at 2.55 Å, 4 Al at 2.60 Å and 6 Co at 2.93 Å.", "No site between the atoms was calculated. Each cell was relaxed again after the As had been pushed 0.3 Å off its place, so that no symmetry could hold it. That gained no more than 0.02 eV. A lower form may still have been missed. Zero-point motion and the entropy of vibrations are left out.", "The remaining notes are on the crystal's structure and ground state.", "The crystal lies 29 meV per atom above another structure of this formula, one from our own calculations in space group Fm-3m."]}, "run_times": {"this_property": ["Choice of a supercell: 2 s on 16 vCPUs (Intel Xeon).", "r²SCAN single point, 3 runs (4 atoms, 3,456 k-points, spin-polarised): 8 to 15 s each on 4 vCPUs, summing to 37 s.", "r²SCAN single point, 5 runs (64 atoms, 6×6×6 k-mesh, spin-polarised): 75 s to 14 min each on 16 vCPUs (AMD EPYC), summing to 21 min.", "r²SCAN relaxation in a fixed cell, 13 runs (64 atoms, 3×3×3 k-mesh, spin-polarised): from 30 s (4 steps) to 3.8 min (5 steps) on 16 vCPUs (AMD EPYC), summing to 23 min.", "Together these used 12 vCPU-hours.", "Its runs, timed or not, include those on the perfect crystal, but not any shared ones behind its elements' energies and its competing phases."]}}